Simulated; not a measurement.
{"formula": "CaAgFeF6", "space_group": "P4_2nm", "property": "electric field gradients and quadrupole couplings", "method": {"name": "r²SCAN+U (U = 2.5 eV on Fe)", "program": "dft", "known_error": "In our tests on 74 crystals, none a known magnet or with a U, 83 quadrupole couplings lay typically 10% from the measured ones, but small ones can be far off, and in four salts with nearly degenerate d orbitals Fe's Mössbauer splittings were mostly 1.6 to 3 times too large."}, "notes": ["The gradients are for atoms at rest. Vzz is the tensor's principal value of largest size. A coupling is the size of eQVzz/h, for the isotope's tabulated quadrupole moment Q (Stone, IAEA, INDC(NDS)-0833, 2021). A site's number counts its element's sites in the structure's order.", "The gradients are those of the magnetic state, whose order, uneven filling of the orbitals or slight distortion can give a site a gradient or an asymmetry that the structure's symmetry forbids. Where it makes a site's atoms differ, the largest is given. An NQR line leaves out the hyperfine field of that order, which would split it.", "The remaining notes are on the crystal's structure and ground state.", "In our tests on five chlorides and bromides, the gap in r²SCAN with a U was up to 1.5 eV too narrow. We have tested no fluoride, whose gap may be several eV too narrow.", "r²SCAN+U can choose the wrong magnetic order, or give one to a crystal that really has none."], "caution": "Some of these results are doubtful; see the notes after them.", "structure": {"cell": {"a": 5.105, "c": 10.158}, "sites": [["Ag", "2a", 0, 0, 0], ["Ca", "2a", 0, 0, 0.3273], ["Fe", "2a", 0, 0, 0.6643], ["F", "4c", 0.1744, 0.1744, 0.5167], ["F", "4c", 0.1922, 0.1922, 0.799], ["F", "4c", 0.2317, 0.2317, 0.1763]], "relaxed_in": "r²SCAN+U (U = 2.5 eV on Fe)", "starting_structure": "a calculated one from the Alexandria database"}, "values": {"sites": {"Ag": {"Vzz_1e21_V_per_m2": -3.38, "asymmetry": 0.75}, "Ca": {"Vzz_1e21_V_per_m2": 1.48, "asymmetry": 0.14, "Vzz_axis": "at right angles to c", "isotope": "43Ca", "quadrupole_coupling_size_MHz": 1.46, "highest_NQR_line_MHz": 0.313}, "Fe": {"Vzz_1e21_V_per_m2": 1.57, "asymmetry": 0.05}, "F1": {"Vzz_1e21_V_per_m2": 6.6, "asymmetry": 0.51}, "F2": {"Vzz_1e21_V_per_m2": 6.11, "asymmetry": 0.81}, "F3": {"Vzz_1e21_V_per_m2": 7.33, "asymmetry": 0.56}}}, "ground_state": {"method": "r²SCAN+U", "program": "dft", "energy_above_hull_meV_per_atom": 40, "magnetic_order": "antiferromagnetic"}, "notes_on_the_results": {"notes": ["Among the atoms of Ca, Vzz lies along 2 different directions.", "Where the asymmetry is near 1, Vzz's sign and axis say little."]}, "run_times": {"this_property": ["r²SCAN+U single point with electric field gradients (36 atoms, 72 k-points, spin-polarised): 36 s on 16 vCPUs (AMD EPYC)."]}}